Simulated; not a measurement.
{"formula": "ZrTiZn17", "space_group": "R3m", "property": "Bader charges", "method": {"name": "r²SCAN, with Bader's analysis of the density", "program": "our DFT code", "known_error": "In our tests on over 100 crystals, our DFT code's and VASP's mean charges of an element differed by 0.01 e in the median, and by about 0.3 e at most, in perchlorates, where our DFT code's match a calculation with all the electrons."}, "notes": ["Sites are numbered by element in the order of the structure's list, and are given only where an element's atoms differ by 0.05 e or more.", "A Bader charge is not an oxidation state: in a salt it's usually smaller, and in an alloy it also counts how the atoms share the space.", "Our own script averages the atoms' charges, and gives any maximum of the density on a bond between two like atoms of a non-metal or metalloid to those atoms.", "Electrons between the atoms, as in an electride, count as an atom's unless the density has a maximum there."], "caution": "The crystal's structure or ground state is in some doubt; see the notes after the results.", "values": {"mean_charges_e": {"Zr": 1.45, "Ti": 1.26, "Zn": -0.16}, "charges_of_unlike_sites_e": {"Zn1": -0.13, "Zn2": -0.14, "Zn3": -0.19, "Zn4": -0.14, "Zn5": -0.17, "Zn6": -0.16}, "mean_basin_volumes_Å3": {"Zr": 16.6, "Ti": 13.6, "Zn": 14.5}}, "structure": {"cell": {"a": 8.67, "c": 12.767}, "sites": [["Zr", "3a", 0, 0, -0.0014], ["Ti", "3a", 0, 0, 0.3366], ["Zn", "3a", 0, 0, 0.5624], ["Zn", "3a", 0, 0, 0.7645], ["Zn", "9b", 0.1635, 0.8365, 0.15], ["Zn", "9b", 0.1696, 0.8304, 0.5013], ["Zn", "9b", 0.1755, 0.8245, 0.8471], ["Zn", "18c", 0.0296, 0.3596, 0.3327]], "relaxed_in": "r²SCAN", "starting_structure": "a calculated one from the Alexandria database"}, "ground_state": {"method": "r²SCAN", "program": "our DFT code", "energy_above_hull_meV_per_atom": 25, "magnetic_order": "antiferromagnetic"}, "notes_on_the_results": {"notes": ["The remaining notes are on the crystal's structure and ground state.", "Only some starts reach its moments, and DFT often gives such a metal moments that the real one lacks, so this one's may not be real."]}, "run_times": {"this_property": ["Our DFT code, r²SCAN single point with Bader charges (38 atoms, 200 k-points, spin-polarised): 8.1 min on 16 vCPUs (Intel Xeon)."]}}